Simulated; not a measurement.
{"formula": "Sr2BN2F", "space_group": "Pnma", "property": "point defect", "of": {"defect": "Li on Sr's site", "site": ["Sr", "4c", 0.1767, 0.25, 0.5201]}, "method": {"name": "HSE06 supercell at one k-point, with the atoms held where r²SCAN left them after a search in PBEsol, and corrected for its size", "program": "VASP 6.6.1, with our DFT code for the band gap and the permittivities, and pydefect 0.10.1 for the correction", "known_error": "Only two deep acceptors' levels were checked, which were 0.06 and 0.13 eV deeper than measured; it binds localised holes less deeply than our study in r²SCAN, by up to 2 eV in the widest gaps."}, "notes": ["Only the nearest neighbours are listed, so longer bonds may be left out.", "The remaining notes are on the crystal's structure and ground state.", "The gap in r²SCAN is typically 20 to 30% too narrow, by our tests."], "caution": "Some of these results are doubtful; see the notes after them.", "structure": {"cell": {"a": 9.865, "b": 3.908, "c": 10.197}, "sites": [["Sr", "4c", 0.0262, 0.25, 0.1616], ["Sr", "4c", 0.1767, 0.25, 0.5201], ["B", "4c", 0.2289, 0.25, 0.8276], ["N", "4c", 0.1472, 0.25, 0.9337], ["N", "4c", 0.3173, 0.25, 0.7293], ["F", "4c", 0.4538, 0.25, 0.1005]], "relaxed_in": "r²SCAN", "starting_structure": "a measured one from the Crystallography Open Database"}, "values": {"host_band_gap_eV": 3.74, "stable_charges": [0, -1], "further_charges_may_be_stable": true, "transition_levels": [{"charges": "0/-1", "above_valence_band_eV": null, "below_conduction_band_eV": null}]}, "ground_state": {"method": "r²SCAN", "program": "our DFT code", "energy_above_hull_meV_per_atom": 0, "magnetic_order": "none"}, "notes_on_the_results": {"notes": ["Charges from +1 to −1 were calculated, in a supercell of 72 atoms whose images lie 9.9 Å apart. There, at one mean-value k-point, away from Γ, VASP relaxed ten defect structures with PBEsol, and then, with r²SCAN, the best at each charge that the defect held. A relaxation stops, often at its first step in the second functional, once it is predicted to gain under 4 meV more in the first or 8 meV in the second, and that gain is counted. One that runs out of steps may have up to 50 meV left. The size correction (after Kumagai and Oba) uses a static permittivity of 9.4 to 10.4 by axis. Of two sites it is on the one that is lowest at a charge of −1, by 0.17 eV in PBEsol. Its other charges were started only there, and on another site its levels may differ.", "VASP then ran HSE06 on two of the defect's structures and on the perfect cell, with the atoms held. Those are the states that were stable in r²SCAN or might become so, and the hybrid hasn't tested any other charge. The valence-band top is the perfect cell's highest level, moved by r²SCAN's step from its k-point to the true top, and the gap of 3.7 eV is HSE06's by our DFT code.", "As the Fermi level rises through the gap, the defect's charge goes from 0 to −1. (0/−1) isn't settled: at a charge of 0, the study in r²SCAN, with self-interaction taken out, traps its hole, and the hybrid binds it less than that study does, and by under 0.6 eV if at all, on a structure from that study. It isn't known whether the defect can turn positive.", "Counting from the valence-band top, the study from r²SCAN's energies, in the same gap, has (0/−1) at 0.94 eV. That study's energy at a charge of 0 isn't plain r²SCAN's, whose self-interaction tends to spread a carrier. The trapped hole's energy is taken from its orbital, as calculated in the same structure without that carrier.", "At a charge of −1, it has 3 N at 2.04 to 2.28 Å and 2 B at 2.79 Å, where Sr had 3 F at 2.48 to 2.52 Å, 3 N at 2.54 to 2.76 Å and 2 B at 2.92 Å (of which 3 F are now 3.16 to 3.58 Å away), and lies 0.9 Å off the site.", "With self-interaction taken out, the study in r²SCAN traps a hole 0.94 eV from the valence-band top, at a charge of 0. Methods can differ by half an eV or more on such a carrier, even on one structure.", "These further numbers aren't settled. A state at a charge of 0 isn't counted, since a carrier is bound less than in r²SCAN with its self-interaction taken out. If it is counted, then by HSE06's own states, at 0 and −1, (0/−1) lies 0.40 eV above the valence-band top.", "No starting structure put a second hole into the first one's distortion, so a state with two may lie lower than any here, which would deepen its level or add one.", "HSE06 often makes so wide a gap too narrow, by a few tenths of an eV or, in the widest, by over 2 eV, so levels may lie further from one edge or both than is given, and one just inside the true gap may be missed."]}, "run_times": {"this_property": ["Our DFT code, r²SCAN single point (24 atoms, 24 k-points): 14 s on 4 vCPUs (AMD EPYC).", "Our DFT code, HSE06 single point (24 atoms, 12 k-points): 58 s on 16 vCPUs (AMD EPYC).", "Our DFT code, r²SCAN single point with band energies (24 atoms, 48 k-points, bands at 4 k-points): 24 s on 4 vCPUs (AMD EPYC).", "Our DFT code, r²SCAN DFPT Γ-point phonons, permittivity and Born charges with their ground state (24 atoms, 24 k-points, further k-points of its own for the field's response): 51 s on 16 vCPUs (AMD EPYC).", "pydefect, finite-size charge corrections, 24 runs: 2 to 7 s each on 4 vCPUs (AMD EPYC), summing to 84 s.", "Its runs, timed or not, include those on the perfect crystal, and the semilocal search for the defect's structures."]}}